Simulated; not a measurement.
{"formula": "NiFe2O4", "space_group": "P4_122", "property": "effective masses", "method": {"name": "r²SCAN+U without spin–orbit coupling or phonons, as the bare bands' conductivity masses, averaged over each edge's carriers at 300 K", "program": "The DFT code and BoltzTraP2 26.3.1"}, "notes": ["A carrier's mass is the harmonic mean over directions.", "The distance to the next band is the least at one k-point, among the states within 0.1 eV of the edge.", "A density-of-states mass is that of one band with both spins which would hold as many carriers.", "The moments are held in their order, which a real crystal may have lost at 300 K. Another order, even of nearly the same energy, can halve or double a heavy mass.", "These masses can depend strongly on the U, and with the same U two codes differed by a quarter in one of our tests. Real carriers in such a crystal may hop as small polarons, which are left out.", "The remaining notes are on the crystal's structure and ground state.", "In our tests on oxides, the gap in r²SCAN with a U missed measured ones by 0.5 eV on average, and was about as often too wide as too narrow.", "r²SCAN+U can choose the wrong magnetic order, or give one to a crystal that really has none."], "caution": "Some of these results are doubtful; see the notes after them.", "values": {"electron_mass_mₑ": 11, "electron_masses_by_direction_mₑ": {"in the ab plane": 21, "along c": 5.8}, "electron_density_of_states_mass_mₑ": 5.9, "effective_density_of_conduction_states_at_300_K_per_cm3": 3.6e+20, "conduction_bottom_at": "Γ", "distance_to_the_next_conduction_band_of_its_spin_eV": 0.0, "distance_to_the_conduction_bottom_of_the_other_spin_eV": 0.35, "hole_mass_mₑ": 1.7, "hole_masses_by_direction_mₑ": {"in the ab plane": 1.6, "along c": 2.1}, "hole_density_of_states_mass_mₑ": 1.2, "effective_density_of_valence_states_at_300_K_per_cm3": 3.4e+19, "valence_top_at": "Γ", "distance_to_the_next_valence_band_of_its_spin_eV": 0.0, "distance_to_the_valence_top_of_the_other_spin_eV": 0.62}, "structure": {"cell": {"a": 5.909, "c": 8.357}, "sites": [["Ni", "4a", 0, 0.2478, 0], ["Fe", "4b", 0.5, 0.2424, 0], ["Fe", "4c", 0.2503, 0.2503, 0.375], ["O", "8d", 0.0118, 0.2548, 0.753], ["O", "8d", 0.2555, 0.4889, 0.9916]], "relaxed_in": "r²SCAN+U (U = 2.4 eV on Ni and 2.5 eV on Fe)", "starting_structure": "a calculated one from the Open Quantum Materials Database"}, "ground_state": {"method": "r²SCAN+U", "program": "dft", "energy_above_hull_meV_per_atom": 0, "magnetic_order": "ferrimagnetic"}, "notes_on_the_results": {"on_the_method": {"known_error": "We have no test on magnets or on bands as narrow as its electrons', whose masses depend strongly on the functional and the U, and whose real carriers often hop as small polarons."}}, "run_times": {"this_property": ["r²SCAN+U single point with band energies, 5 runs (28 atoms, 150 k-points, spin-polarised): from 32 s (bands at 30 k-points) to 5.2 min (bands at 320 k-points) on 16 vCPUs (Intel Xeon), summing to 13 min.", "BoltzTraP2, band interpolation and Boltzmann transport (28 atoms, 22 bands, 229 irreducible k-points): 8 s on 4 vCPUs (Intel Xeon).", "Together these used 3.5 vCPU-hours."]}}